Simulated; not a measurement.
{"formula": "Zn2(AsO4)(OH)", "space_group": "P-1", "property": "refractive index and optical absorption", "method": {"name": "r²SCAN by independent particles, moved to HSE06's gap, without excitons, local fields, phonons or spin–orbit coupling", "program": "dft", "known_error": "In our tests on 54 crystals with direct gaps over 1.2 eV, it missed the refractive index measured below the gap by 3% on average, while Abbe numbers were about a quarter too high, and absorption near the edge was often only half the measured."}, "notes": ["The remaining notes are on the crystal's structure and ground state.", "The gap in r²SCAN is typically 20 to 30% too narrow, by our tests."], "values": {"refractive_index_at_long_wavelengths": 1.74, "electronic_permittivity": 3.03, "refractive_index_at_589_nm": 1.76, "refractive_index_at_589_nm_by_polarisation": {"at 48° from c": 1.74, "at 22° from b": 1.77, "at 41° from a": 1.77}, "birefringence_at_long_wavelengths": 0.032, "birefringence_at_589_nm": 0.032, "abbe_number": 46, "onset_of_direct_absorption_at_1_per_μm_eV": 4.91, "onset_above_band_gap_eV": 0.39, "onset_of_direct_absorption_at_10_per_μm_eV": 5.81, "direct_absorption_at_589_nm_per_μm": 0, "efficiency_of_an_ideal_solar_cell_0.5_μm_thick_by_direct_absorption_percent": 0.0}, "measured": ["Measured: refractive index 1.771 (paradamite, at 589 nm).", "Measured on Zn2AsO4(OH) (adamite, Pnnm): size of the birefringence 0.049 (at 589 nm)."], "structure": {"cell": {"a": 5.623, "b": 5.815, "c": 6.728, "alpha": 76.57, "beta": 75.97, "gamma": 87.93}, "sites": [["Zn", "2i", 0.0217, 0.2339, 0.3127], ["Zn", "2i", 0.3929, 0.7499, 0.9996], ["H", "2i", 0.4261, 0.4046, 0.3121], ["As", "2i", 0.1687, 0.2539, 0.7748], ["O", "2i", 0.045, 0.7523, 0.996], ["O", "2i", 0.0553, 0.1115, 0.6242], ["O", "2i", 0.2384, 0.5349, 0.6414], ["O", "2i", 0.3526, 0.3906, 0.1983], ["O", "2i", 0.4231, 0.1171, 0.8332]], "relaxed_in": "r²SCAN", "starting_structure": "a measured one from the Crystallography Open Database"}, "ground_state": {"method": "r²SCAN", "program": "dft", "energy_above_hull_meV_per_atom": 0, "magnetic_order": "none"}, "notes_on_the_results": {"notes": ["Every transition is moved up by 1.37 eV, which makes the least direct gap 4.59 eV, as in HSE06. The band gap in HSE06 is 4.52 eV, and without phonons nothing is absorbed between the two.", "The transition across r²SCAN's least direct gap, at Γ, is forbidden or nearly so: its Kane energy 2|p|²/m is under 0.01 eV. The first transition at that point whose mean Kane energy is 1 eV or more lies 0.32 eV higher.", "Direct absorption that is under 1 per μm, but can still matter in a thick piece, begins at the least direct gap of 4.59 eV.", "Some polarisation reaches 1 per μm at 4.81 eV, and at 5.10 eV all of them do, a spread of 0.29 eV. The first polarisation lies at 13° from a and the last at 23° from c, 62° apart.", "The onsets share the error of HSE06's gap. In our tests on crystals other than halides to which it gave 4 to 6 eV, HSE06 missed 14 measured band gaps by 0.4 eV on average, nearly always too narrow, and 28 edges of absorption by as much, either way."]}, "run_times": {"this_property": ["HSE06 single point with band energies (18 atoms, 36 k-points, bands at 7 k-points): 22 s on 16 vCPUs (AMD EPYC).", "r²SCAN single point with independent-particle optics, 2 runs (18 atoms, 96 k-points): 12 s (1 k-point for the optics, 27 empty bands) and 2.1 min (48 empty bands) on 16 vCPUs (AMD EPYC).", "Together these used 43 vCPU-minutes."]}}